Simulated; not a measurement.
{"formula": "BaSr2Mn2Si4O14", "space_group": "C2", "property": "dielectric response", "method": {"name": "r²SCAN+U (U = 1.7 eV on Mn) finite displacements for the vibrations and the Born charges, by forces and Berry phases, and HSE06 perturbation theory for the electronic permittivity, at 0 K, in its magnetic order", "program": "dft", "known_error": "In our tests of this method on magnetic insulators in which HSE06 gave a value, most of them with a U, the electronic permittivity was typically 5% from the measured one (12 crystals, whose mean errors reached 10%), and the static one typically 7% (15, many measured at room temperature, whose mean errors reached 21%)."}, "notes": ["Perturbation theory here doesn't take r²SCAN with spin, so the electronic permittivity is HSE06's, on the same structure.", "The indices and the reflectance, at normal incidence, hold well below the gap and above the vibrations, and the polarisability is by Clausius and Mossotti's relation. A single permittivity is a mean over directions, and the single index and the reflectance follow from the mean electronic permittivity. The principal indices are listed lowest first, and the birefringence is their spread.", "Tensors have x along a and y in the plane of a and b, and a Born tensor is that of the atom at its site's listed position, with a row for each direction of the field. An element's sites are numbered in the structure's order.", "The listed frequencies are harmonic, at Γ and transverse, with each degenerate set given once. Stability away from Γ wasn't calculated.", "The static permittivity is for a cell that keeps its shape, so it leaves out any part from a piezoelectric strain.", "The remaining notes are on the crystal's structure and ground state.", "In our tests on oxides, the gap in r²SCAN with a U missed measured ones by 0.5 eV on average, and was about as often too wide as too narrow.", "r²SCAN+U can choose the wrong magnetic order, or give one to a crystal that really has none."], "caution": "The crystal's structure or ground state is in some doubt; see the notes after the results.", "values": {"static_permittivity": 8.97, "electronic_permittivity": 3.17, "ionic_permittivity": 5.8, "refractive_index": 1.78, "principal_refractive_indices": [1.746, 1.758, 1.837], "birefringence": 0.091, "reflectance_below_the_gap": 0.079, "electronic_polarisability_Å3_per_formula_unit": 29.5, "static_permittivity_tensor": [[9.09, 0, 0.22], [0, 8.37, 0], [0.22, 0, 9.45]], "electronic_permittivity_tensor": [[3.05, 0, -0.02], [0, 3.09, 0], [-0.02, 0, 3.37]], "born_charges_e": [{"site": "Ba", "mean": 2.74, "tensor": [[2.51, 0, -0.08], [0, 3.17, 0], [-0.03, 0, 2.54]]}, {"site": "Sr", "mean": 2.56, "tensor": [[2.75, 0.06, -0.12], [-0.07, 2.37, 0.01], [-0.09, -0.06, 2.56]]}, {"site": "Mn1", "mean": 2.91, "tensor": [[2.06, 0, 0.3], [0, 2.71, 0], [0.75, 0, 3.96]]}, {"site": "Mn2", "mean": 3.13, "tensor": [[2.84, 0, -0.22], [0, 2.57, 0], [-1.1, 0, 3.98]]}, {"site": "Si1", "mean": 3.35, "tensor": [[3.57, 0.33, -0.02], [0.52, 3.29, 0.27], [0.28, -0.31, 3.19]]}, {"site": "Si2", "mean": 3.21, "tensor": [[3.31, -0.11, -0.04], [-0.21, 3.33, 0.07], [-0.09, 0.24, 2.98]]}, {"site": "O1", "mean": -2.01, "tensor": [[-1.68, 0.19, 0.51], [0.23, -1.47, 0.18], [0.6, 0.67, -2.89]]}, {"site": "O2", "mean": -1.91, "tensor": [[-1.62, -0.23, -0.69], [-0.33, -1.99, -0.31], [-0.69, -0.11, -2.11]]}, {"site": "O3", "mean": -1.94, "tensor": [[-2.14, 0.55, 0.24], [0.63, -1.99, -0.07], [0.21, -0.08, -1.69]]}, {"site": "O4", "mean": -1.86, "tensor": [[-1.83, -0.44, 0.21], [-0.38, -1.73, 0.32], [0.12, 0.36, -2.02]]}, {"site": "O5", "mean": -1.94, "tensor": [[-1.42, -0.31, -0.15], [-0.38, -2.88, -0.17], [-0.19, -0.16, -1.53]]}, {"site": "O6", "mean": -1.88, "tensor": [[-1.8, 0.14, 0.08], [0.12, -1.7, 0.09], [0.11, 0, -2.14]]}, {"site": "O7", "mean": -1.96, "tensor": [[-2.84, 0.3, -0.02], [0.22, -1.46, 0.01], [-0.08, 0.12, -1.59]]}], "infrared_active_frequencies_cm-1": [86, 102, 102, 120, 121, 133, 135, 141, 148, 149, 166, 172, 188, 193, 196, 208, 217, 218, 230, 240, 249, 257, 261, 274, 288, 298, 307, 314, 327, 331, 347, 368, 373, 392, 400, 418, 424, 427, 447, 460, 474, 476, 494, 522, 529, 559, 564, 576, 595, 628, 651, 653, 701, 726, 865, 882, 885, 904, 948, 961, 966, 971, 972, 986, 1016, 1031], "permittivity_that_each_adds": [0.29, 0.15, 0.18, 0.19, 0.0, 0.18, 0.46, 0.41, 0.28, 0.11, 0.17, 0.03, 0.02, 0.1, 0.11, 0.03, 0.0, 0.1, 0.01, 0.16, 0.11, 0.26, 0.17, 0.1, 0.02, 0.11, 0.05, 0.0, 0.02, 0.0, 0.03, 0.08, 0.04, 0.04, 0.0, 0.04, 0.22, 0.1, 0.03, 0.0, 0.04, 0.23, 0.04, 0.05, 0.21, 0.01, 0.0, 0.01, 0.14, 0.03, 0.0, 0.01, 0.06, 0.0, 0.07, 0.1, 0.05, 0.12, 0.0, 0.01, 0.03, 0.05, 0.03, 0.0, 0.1, 0.0], "other_optical_frequencies_cm-1": [], "highest_polar_longitudinal_frequency_cm-1": 1086}, "measured": ["Measured: refractive index 1.775 (taikanite, at 589 nm, least principal value).", "Measured: refractive index 1.814 (taikanite, at 589 nm, greatest principal value)."], "structure": {"cell": {"a": 14.665, "b": 7.789, "c": 5.165, "beta": 93.33}, "sites": [["Ba", "2a", 0, 0.0032, 0], ["Sr", "4c", 0.2039, 0.3246, 0.9814], ["Mn", "2a", 0, 0.53, 0], ["Mn", "2b", 0, 0.3366, 0.5], ["Si", "4c", 0.1309, 0.6532, 0.462], ["Si", "4c", 0.1742, 0.0303, 0.5141], ["O", "4c", 0.0599, 0.3533, 0.1929], ["O", "4c", 0.0621, 0.7055, 0.221], ["O", "4c", 0.0966, 0.146, 0.6347], ["O", "4c", 0.099, 0.5141, 0.6688], ["O", "4c", 0.1623, 0.8306, 0.6236], ["O", "4c", 0.184, 0.0348, 0.2088], ["O", "4c", 0.2272, 0.5886, 0.3301]], "relaxed_in": "r²SCAN+U (U = 1.7 eV on Mn)", "starting_structure": "a measured one from the Crystallography Open Database"}, "ground_state": {"method": "r²SCAN+U", "program": "dft", "energy_above_hull_meV_per_atom": 0, "magnetic_order": "ferromagnetic", "kind_of_order_is_decided_in_this_method": false}, "notes_on_the_results": {"notes": ["Of the 5.80 that the ions add to the mean permittivity, 0.46 comes from the vibration at 135 cm⁻¹ (kinetic energy 45% O and 39% Sr). The lowest vibration that adds 0.1 or more is at 86 cm⁻¹ (59% Ba and 26% O), and adds 0.29. The polar vibrations' mean frequency, weighted by what each adds and taken over inverse squares, is 172 cm⁻¹.", "The lowest optical vibration's kinetic energy is 59% Ba and 26% O, and the highest one's 56% O and 44% Si.", "For comparison, the crystal was relaxed again and calculated wholly in PBEsol, with a U of 3.9 eV on Mn. Its volume there is 0.8% smaller. That gives a mean electronic permittivity of 3.57 and a static one of 9.77, with the lowest vibration at 83 cm⁻¹. That relaxation, and any run in PBEsol with phonons or Berry phases, count in this record's times, but not in its values.", "The remaining notes are on the crystal's structure and ground state.", "The magnetic order is undecided, since the lowest states are too close to rank with confidence."]}, "run_times": {"this_property": ["r²SCAN+U finite-difference Γ-point phonons with their ground state (23 atoms, 60 k-points, spin-polarised): 41 min on 16 vCPUs (AMD EPYC).", "r²SCAN+U single point with Berry-phase polarisation, 70 runs (23 atoms, 96 k-points, spin-polarised): 71 s to 2.4 min each on 16 vCPUs (AMD EPYC), summing to 2.2 h.", "HSE06 single point (23 atoms, 18 k-points, spin-polarised): 2.9 min on 16 vCPUs (AMD EPYC).", "HSE06 DFPT permittivity and Born charges with their ground state (23 atoms, 18 k-points, spin-polarised): 14 min on 32 vCPUs (AMD EPYC).", "PBEsol+U single point, 4 runs (23 atoms, spin-polarised): from 17 s (24 k-points, light settings) to 26 s (36 k-points) on 4 vCPUs (AMD EPYC), summing to 85 s.", "PBEsol+U single point (23 atoms, 147 k-points, spin-polarised): 29 s on 16 vCPUs (AMD EPYC).", "PBEsol+U search for the lowest filling of the orbitals, 2 runs (23 atoms, 9 k-points, spin-polarised, light settings): 12 to 16 s each on 4 vCPUs (AMD EPYC).", "PBEsol+U relaxation (23 atoms, 36 k-points, spin-polarised, 6 steps): 22 s on 16 vCPUs (AMD EPYC).", "PBEsol+U single point with band energies, 3 runs (23 atoms, 147 k-points, spin-polarised): from 29 s (bands at 15 k-points) to 47 s (bands at 79 k-points) on 16 vCPUs (AMD EPYC), summing to 1.8 min.", "PBEsol+U DFPT Γ-point phonons, permittivity and Born charges with their ground state (23 atoms, 60 k-points, 72-point k-mesh for the field's response in a reduced basis, spin-polarised): 33 min on 16 vCPUs (AMD EPYC).", "Together these used 64 vCPU-hours."]}}